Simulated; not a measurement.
{"guest": "Hf", "face": "CoSi(100)", "about": "Hf in place of Co, from the face inwards. That bears on whether it gathers at the face of a growing film of CoSi, or is buried in it. The face was cut from the crystal with a = 4.42 Å, with Co and Si outermost. In r²SCAN+rVV10 a thinner clean slab has a lower magnetic state, which isn't used.", "method": "Plane-wave PAW DFT in VASP 6.6.1, with its usual datasets at 450 eV. rev-vdW-DF2 made the structures, from the proposals of the learned potential PET-MAD. RPBE, BEEF-vdW and r²SCAN+rVV10 are single points on those, with all lengths scaled to each one's own lattice. The face is an ideal one, in a small cell with no other defect, and energies are electronic unless they say otherwise. The slab is Co40Si40, 9.7 Å thick with its lowest 24 atoms held, in a cell of 0.78 nm² by 23.3 Å. Its k-mesh is 3×3 for structures and 4×4 shifted for energies, which are extrapolated from a Gaussian smearing of 0.2 eV, and have a dipole correction. The slab's runs have no spin, and each state was tested for a magnet from one start in rev-vdW-DF2. Against rev-vdW-DF2's, lengths are +0.9% in RPBE, +0.3% in BEEF-vdW, -0.9% in r²SCAN+rVV10. The guest is counted from solid Hf, and the atom that it replaces from ferromagnetic solid Co, which needn't be in equilibrium with this compound.", "search": "One Co atom was replaced in each of 4 of its planes. At each site, PET-MAD relaxed 32 starts up to 1.5 Å off the site, and DFT the lowest one or two that stayed within 2.4 Å of it and left the other atoms on theirs. Any structure in which whole planes of the film had slid was set aside, even if lower, since these values are for the unfaulted film. The guest may be lower between the atoms, on top of the face, or where a neighbour has filled the site, none of which is sought here, and nor is any barrier.", "known_errors": ["Our check against measurements, mostly quoted ones, had only lone atoms in pure metals, with no halogen and only two on a lattice site. It added the interstitials' zero-point energies. For the deepest H's energy against the enthalpy of solution in the bulk, in 14 cases (H), rev-vdW-DF2 was off by a mean 0.11 eV (24% of their mean size), and by 21% in the changes between them, which met our mark. The first figure is 42% in RPBE, 52% in BEEF-vdW and 23% in r²SCAN+rVV10. For the face's state against the deepest, beside the enthalpy of segregation, in 15 cases (C, S, Si and H), rev-vdW-DF2 was off by a mean 0.29 eV (23% of their mean size), and by 56% in the changes between them, which missed our mark. The first figure is 25% in RPBE, 25% in BEEF-vdW and 30% in r²SCAN+rVV10. Those on a lattice site were off by 0.70 eV (50%) and 0.75 eV (79%), against measurements that we had marked beforehand as weak.", "In random samples, the differences between a case's states and tops moved by a mean 0.01 eV (1% of their mean size) and at most 0.10 eV, in 174 cases, with two more k-points each way in rev-vdW-DF2. Lone atoms' formation energies then moved by a mean 0.01 eV (1% of their mean size) and at most 0.14 eV, in 171 cases. The Bader charges' grid wasn't tested.", "Our DFT code, a second code with its own datasets, differed on the energies between states and tops by a mean 0.02 eV (1% of their mean size) and at most 0.14 eV, in 122 cases, and in r²SCAN+rVV10 by a mean 0.02 eV (1% of their mean size) and at most 0.15 eV, in 122 cases. It didn't repeat the formation energies.", "On lattice sites, a larger slab moved those differences in rev-vdW-DF2 by a mean 0.11 eV (13% of their mean size) and at most 0.53 eV, in 18 cases, and the formation energies by a mean 0.09 eV (5% of their mean size) and at most 0.59 eV, in 20 cases.", "Between the atoms, a larger slab moved those differences in rev-vdW-DF2 by a mean 0.08 eV (4% of their mean size) and at most 0.37 eV, in 9 cases, and the formation energies by a mean 0.05 eV (4% of their mean size) and at most 0.20 eV, in 9 cases.", "With three times the starts, on the same potential, 1 of 119 states and 1 of 15 tops were new or over 0.05 eV lower."], "sites": [{"site_under_the_outermost_atoms_Å": 0.1, "the_guest_lies": "in the site", "formation_energy_eV": {"rev-vdW-DF2": 0.71, "RPBE": 0.7, "BEEF-vdW": 0.7, "r²SCAN+rVV10": 0.5, "range": "0.21 eV, 32% of their mean size", "signs": "agree"}, "energy_over_that_at_4.3_Å_eV": {"rev-vdW-DF2": -1.89, "RPBE": -1.84, "BEEF-vdW": -1.92, "r²SCAN+rVV10": -2.34, "range": "0.50 eV, 25% of their mean size", "signs": "agree"}, "in_rev-vdW-DF2": {"move_off_the_site_Å": 0.67, "height_over_the_clean_face's_outermost_atoms_Å": 0.6, "nearest_neighbours_Å": {"Si": [2.58, 2.59, 2.66, 2.67, 2.94], "Co": [2.81, 2.98, 3.04]}, "bader_charge_e": 1.2, "largest_move_of_a_film_atom_Å": 0.26, "it_and_its_neighbours_Å": "Hf 0.00 0.00 0.60; Si -2.22 -0.17 -0.70; Si 0.98 2.34 0.08; Si 0.94 -2.42 0.03; Si 2.32 -0.20 -0.70; Co -1.26 2.07 -0.83; Si 0.10 -0.99 -2.16; Co -1.24 -2.27 -0.86; Co 0.95 1.15 -2.05"}}, {"site_under_the_outermost_atoms_Å": 0.9, "the_guest_lies": "in the site", "formation_energy_eV": {"rev-vdW-DF2": -0.03, "RPBE": 0.13, "BEEF-vdW": 0.18, "r²SCAN+rVV10": -0.17, "range": "0.35 eV, 275% of their mean size", "signs": "differ"}, "energy_over_that_at_4.3_Å_eV": {"rev-vdW-DF2": -2.63, "RPBE": -2.41, "BEEF-vdW": -2.45, "r²SCAN+rVV10": -3.01, "range": "0.60 eV, 23% of their mean size", "signs": "agree"}, "in_rev-vdW-DF2": {"move_off_the_site_Å": 0.79, "height_over_the_clean_face's_outermost_atoms_Å": -0.43, "nearest_neighbours_Å": {"Co": [2.61, 2.84, 2.85, 3.02, 3.07], "Si": [2.63, 2.64, 2.77, 2.79, 2.83, 2.87, 3.03]}, "bader_charge_e": 1.45, "largest_move_of_a_film_atom_Å": 1.18, "it_and_its_neighbours_Å": "Hf 0.00 0.00 -0.43; Co -1.50 -1.18 -2.21; Si -0.26 2.56 0.12; Si -0.30 -2.62 -0.62; Si -2.45 -0.24 0.85; Si 2.76 -0.14 -0.01; Si 1.95 1.11 -2.16; Co 1.93 2.05 -0.09; Co -0.25 1.00 -3.09; Si 0.65 -1.11 -3.00; Co 1.91 -2.31 -0.12; Si -2.31 1.07 -2.07; Co -2.40 1.86 0.05"}}, {"site_under_the_outermost_atoms_Å": 3.0, "the_guest_lies": "in the site", "formation_energy_eV": {"rev-vdW-DF2": 1.58, "RPBE": 1.62, "BEEF-vdW": 1.7, "r²SCAN+rVV10": 1.65, "range": "0.12 eV, 7% of their mean size", "signs": "agree"}, "energy_over_that_at_4.3_Å_eV": {"rev-vdW-DF2": -1.01, "RPBE": -0.92, "BEEF-vdW": -0.92, "r²SCAN+rVV10": -1.19, "range": "0.27 eV, 27% of their mean size", "signs": "agree"}, "in_rev-vdW-DF2": {"move_off_the_site_Å": 0.49, "height_over_the_clean_face's_outermost_atoms_Å": -2.59, "nearest_neighbours_Å": {"Co": [2.5, 2.53, 2.71, 2.73, 2.91], "Si": [2.56, 2.58, 2.63, 2.64, 2.72, 2.75, 2.89]}, "bader_charge_e": 1.33, "largest_move_of_a_film_atom_Å": 0.84, "it_and_its_neighbours_Å": "Hf 0.00 0.00 -2.59; Co 0.89 -1.52 -0.81; Co -1.35 2.10 -2.17; Si -2.51 -0.06 -2.11; Si 0.91 2.37 -3.04; Si 2.55 -0.20 -1.98; Si 0.85 -2.47 -2.94; Co -1.34 -2.31 -2.15; Si -1.41 -1.49 -4.37; Co 2.06 0.75 -4.23; Si -0.03 0.71 -5.24; Si -0.04 0.83 0.19; Co -2.23 0.75 -4.31"}}, {"site_under_the_outermost_atoms_Å": 4.3, "the_guest_lies": "in the site", "formation_energy_eV": {"rev-vdW-DF2": 2.6, "RPBE": 2.55, "BEEF-vdW": 2.62, "r²SCAN+rVV10": 2.84, "range": "0.29 eV, 11% of their mean size", "signs": "agree"}, "in_rev-vdW-DF2": {"move_off_the_site_Å": 0.09, "height_over_the_clean_face's_outermost_atoms_Å": -4.25, "nearest_neighbours_Å": {"Si": [2.54, 2.56, 2.57, 2.58, 2.64, 2.65, 2.66], "Co": [2.58, 2.61, 2.67, 2.69, 2.7, 2.73]}, "bader_charge_e": 1.26, "largest_move_of_a_film_atom_Å": 0.36, "it_and_its_neighbours_Å": "Hf 0.00 0.00 -4.25; Si -1.45 1.47 -2.79; Si -2.38 -0.01 -5.20; Si 0.89 2.41 -4.33; Co 2.10 -0.89 -3.04; Si 0.04 -0.83 -1.81; Co -1.24 -2.09 -5.20; Si 0.98 -2.44 -4.34; Si 2.45 -0.03 -5.26; Si 0.03 -0.93 -6.75; Co 0.92 1.27 -6.42; Co -2.21 -0.86 -2.98; Co 0.88 1.36 -2.10; Co -1.30 2.20 -5.21"}}], "doubts": ["Some of these results are doubtful; see the notes after them."], "notes_on_the_results": {"doubts": ["The clean slab may be a magnet, as its test with spin gave no usable energy."]}, "run_times": ["rev-vdW-DF2 single points on a crystal at several volumes in VASP, 3 runs (2 to 8 atoms): 280 to 525 s each on 16 vCPUs (AMD EPYC, Intel Xeon).", "RPBE single points on a crystal at several volumes in VASP, 3 runs (2 to 8 atoms): 37 to 93 s each on 16 vCPUs (AMD EPYC).", "BEEF-vdW single points on a crystal at several volumes in VASP, 3 runs (2 to 8 atoms): 399 to 598 s each on 16 vCPUs (AMD EPYC).", "r²SCAN+rVV10 single points on a crystal at several volumes in VASP, 3 runs (2 to 8 atoms): 214 to 354 s each on 16 vCPUs (AMD EPYC, Intel Xeon).", "a search with the learned potential PET-MAD, 5 runs (80 atoms): 50 to 165 s each on 16 vCPUs (AMD EPYC, Intel Xeon).", "rev-vdW-DF2 relaxation of a slab in VASP, with the learned potential PET-MAD choosing the steps, 7 runs (80 atoms): 950 to 1,996 s each on 16 vCPUs (AMD EPYC, Intel Xeon).", "rev-vdW-DF2 single point on a slab in VASP, with Bader's charges by critic2, 5 runs (80 atoms): 793 to 1,222 s each on 16 vCPUs (AMD EPYC, Intel Xeon).", "RPBE, BEEF-vdW and r²SCAN+rVV10 single points on a slab in VASP, 5 runs (80 atoms): 2,099 to 5,240 s each on 16 vCPUs (AMD EPYC, Intel Xeon).", "rev-vdW-DF2 test for spin in VASP, 5 runs (80 atoms): 2,322 to 12,618 s each on 16 vCPUs (AMD EPYC, Intel Xeon)."]}